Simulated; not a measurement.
{"formula": "La4BiTe2S", "space_group": "P2/m", "property": "Bader charges", "method": {"name": "r²SCAN+rVV10, with Bader's analysis of the density", "program": "our DFT code", "known_error": "In our tests on over 100 crystals, our DFT code's and VASP's mean charges of an element differed by 0.01 e in the median, and by about 0.3 e at most, in perchlorates, where our DFT code's match a calculation with all the electrons."}, "notes": ["Sites are numbered by element in the order of the structure's list, and are given only where an element's atoms differ by 0.05 e or more.", "A Bader charge is not an oxidation state: in a salt it's usually smaller, and in an alloy it also counts how the atoms share the space.", "Our own script averages the atoms' charges, and gives any maximum of the density on a bond between two like atoms of a non-metal or metalloid to those atoms.", "Electrons between the atoms, as in an electride, count as an atom's unless the density has a maximum there.", "The values leave out spin–orbit coupling."], "values": {"mean_charges_e": {"La": 1.52, "Bi": -1.63, "Te": -1.41, "S": -1.62}, "charges_of_unlike_sites_e": {"Te1": -1.36, "Te2": -1.46}, "mean_basin_volumes_Å3": {"La": 24.6, "Bi": 43.6, "Te": 43.0, "S": 30.7}}, "structure": {"cell": {"a": 7.805, "b": 4.465, "c": 7.845, "beta": 108.99}, "sites": [["La", "2m", 0.2772, 0, 0.7767], ["La", "2n", 0.2654, 0.5, 0.2359], ["Bi", "1a", 0, 0, 0], ["Te", "1f", 0, 0.5, 0.5], ["Te", "1g", 0.5, 0, 0.5], ["S", "1e", 0.5, 0.5, 0]], "relaxed_in": "r²SCAN+rVV10", "starting_structure": "a calculated one from the Alexandria database"}, "ground_state": {"method": "r²SCAN+rVV10", "program": "our DFT code", "energy_above_hull_meV_per_atom": 48, "magnetic_order": "none"}, "run_times": {"this_property": ["Our DFT code, r²SCAN+rVV10 single point with Bader charges (8 atoms, 336 k-points): 21 s on 16 vCPUs (AMD EPYC)."]}}